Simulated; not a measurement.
{"property": "XPS core-level shifts at a defect", "host": "zinc-blende GaP", "formula": "GaP", "space_group": "F-43m", "defect": "N on a site of P next to a vacancy of Ga", "symbol": "N_P–v_Ga(-3)", "charge": -3, "series": ["Core-level shifts of N in zinc-blende GaP", "Core-level shifts of the host's atoms around a guest on a site of P next to a vacancy of Ga in zinc-blende GaP"], "method": "Every value is calculated by DFT, and not measured, in the plane-wave PAW program VASP 6.6.1. The cell has 216 sites, on a lattice from r²SCAN in our DFT code, with one mean-value k-point, a cutoff of 410 eV, a finer grid for the density than usual and the PAW files Ga_GW, N and P_GW. The Ga that gets a hole has Ga_d_GW instead, whose d shell is in the valence, both with the hole and without, but not in the relaxation or the table of atoms. The start is the lowest state of this charge in an earlier search of many sites, shapes and spins, in r²SCAN and HSE06. Its relaxation is in the meta-GGA r²SCAN, as a closed shell. That state's bonds, charges and core levels are used to choose at most three atoms, within 5.5 Å of the defect. On that structure, r²SCAN, the screened hybrid HSE06 and the GGA PBEsol give each one's binding energy as the difference of two total energies (ΔSCF), without and with a whole core hole. Its electron leaves the cell, the valence electrons relax, and the atoms and the other core electrons are held. The hole has no spin, and there is no spin–orbit coupling. Such an energy holds a constant of the PAW file, so only its shift is given, from a reference in the same supercell. Our own code aligns each cell with the perfect one by its far atoms' core levels, and takes out the potential of a charged defect's images, as Kumagai and Oba's point charges (Phys. Rev. B 89, 195205) in the crystal's calculated static permittivity. Bader charges are from critic2, with the smooth valence density summed in the whole density's basins, so they can differ from all-electron ones. The warm-ups start from neutral atoms' density, which in a charged cell draws a harmless warning from VASP's mixer (BRMIX).", "definitions": "A positive shift is to a higher binding energy. It's that between two peaks of one sample, with one Fermi level, in the limit of few defects. A defect that moves the Fermi level also moves all the peaks together, which isn't counted. A charged defect's own potential is counted, with no screening by free carriers or by a nearby defect of the other sign. The initial-state part is from the Kohn–Sham core level in the ground state, and the screening part is the rest, which is negative where the electrons screen the hole better than at the reference. The final state is the one that an SCF with a closed shell reached, and there are no satellites, widths or intensities. Few atoms lie beside a dilute defect, so a shift doesn't show that its peak could be seen. A small v is a vacancy.", "lab_check": "This method missed its lab check, whose mark was a mean miss of 25%. On 36 shifts of a host's atom with one or two known bonds changed, r²SCAN's mean miss was 0.63 eV, or 56% of the measured shifts' mean size (59% in HSE06 and 52% in PBEsol). Of the 34 that were measured at 0.3 eV or more, it gave 33 the right sign and 1 almost no shift, but it gave the smaller shift of Si–H in silicon the wrong sign. All are lines of O, C, Si, Ge or As, so no metal's line was checked, and none was measured at a lone defect in a bulk crystal. They are of the same bond at a surface, at an interface or in a film, where its strain, screening and charge differ. Our shift was too large in 13 of the 14 where our defect was charged (mostly O–H), and too small in 15 of the 22 where it was neutral. On 6 shifts between two forms of a guest, mostly in heavily doped or implanted samples, r²SCAN's mean miss was 2.55 eV (89%), with every sign right. Most of that miss is from two shifts in SiO₂ between forms of opposite charge, which it made about 2.5 times too large.", "known_error": "In our tests in r²SCAN, a cell about twice as large moved 35 shifts at 16 charged defects by a mean 0.02 eV (1.5% of their mean size) and at most 0.08, and 12 shifts at 6 neutral ones by a mean 0.04 eV (6%) and at most 0.15, at a deep defect in silicon. A cutoff of 600 eV with harder PAW files for the light elements moved 20 shifts by a mean 0.01 eV (0.7%). Like atoms' core levels in the perfect cells differ by up to 0.04 eV, and mostly by under 0.01, so a shift of under 0.1 eV means little. Searching 61 defects again, with three times the random moves, found a lower state at 7 of their 183 stable charges (4%).", "notes": ["With one k-point, atoms that should be alike beside a deep defect in silicon can differ in their places and shifts, and the most shifted of them is the one given. This host has shown the same error.", "In our tests on a few gas molecules, the frozen core of this PAW file for P made P 2p shifts about 8% larger than all-electron ΔSCF's in PySCF."], "lines": [{"line": "N 1s", "atom": "N1", "which": "the defect's own N", "neighbours_in_r²SCAN": "3 Ga at 1.91 Å", "Bader_charge_in_r²SCAN_e": -1.35, "against": "the line of N_P(0) in the same crystal", "shift_eV": {"r²SCAN": -2.12, "HSE06": -2.19, "PBEsol": -2.01}, "agreement_between_methods": "The three methods agree on the sign. They span 0.18 eV, or 9% of their mean size.", "parts_in_r²SCAN_eV": {"initial_state": -2.32, "screening": 0.2}, "alignment_and_images_included_in_r²SCAN_eV": -0.66, "reference_sites_in_r²SCAN": [{"neighbours": "4 Ga at 2.05 to 2.06 Å", "Bader_charge_e": -1.36}]}, {"line": "Ga 2p", "atom": "Ga4", "which": "the Ga whose bonds the defect changes most, or one of several such, which is on or near a site of its own, 1.9 Å from the nearest part of the defect", "neighbours_in_r²SCAN": "1 N at 1.91 Å and 3 P at 2.42 Å", "Bader_charge_in_r²SCAN_e": 1.03, "against": "the line of Ga in the perfect crystal", "shift_eV": {"r²SCAN": -0.89, "HSE06": -0.89, "PBEsol": -0.85}, "agreement_between_methods": "The three methods agree on the sign. They span 0.04 eV, or 5% of their mean size.", "parts_in_r²SCAN_eV": {"initial_state": -1.06, "screening": 0.17}, "alignment_and_images_included_in_r²SCAN_eV": -0.69, "reference_sites_in_r²SCAN": [{"neighbours": "4 P at 2.36 Å", "Bader_charge_e": 0.8}]}, {"line": "P 2p", "atom": "P7", "which": "the P whose bonds the defect changes most, or one of several such, which is on or near a site of its own, 2.1 Å from the nearest part of the defect", "neighbours_in_r²SCAN": "3 Ga at 2.31 to 2.32 Å", "Bader_charge_in_r²SCAN_e": -0.68, "against": "the line of P in the perfect crystal", "shift_eV": {"r²SCAN": -1.64, "HSE06": -1.67, "PBEsol": -1.52}, "agreement_between_methods": "The three methods agree on the sign. They span 0.15 eV, or 9% of their mean size.", "parts_in_r²SCAN_eV": {"initial_state": -1.65, "screening": 0.01}, "alignment_and_images_included_in_r²SCAN_eV": -0.69, "reference_sites_in_r²SCAN": [{"neighbours": "4 Ga at 2.36 Å", "Bader_charge_e": -0.8}]}], "structure_in_r²SCAN": {"shape": "One N lies 0.42 Å from a 4-fold site of P, with 3 Ga at 1.91 Å. A 4-fold site of Ga is empty, 2.78 Å from the N.", "largest_force_eV_per_Å": 0.03, "triplet_above_the_closed_shell_at_this_structure_and_k_point_eV": 1.78, "references": {"N_P(0)": "One N lies on a 4-fold site of P, with 4 Ga at 2.05 to 2.06 Å."}, "primitive_cell_Å": ["2.7260 -2.7260 0.0000", "-2.7260 0.0000 -2.7260", "2.7260 2.7260 0.0000"], "supercell_matrix": [[-3, -6, -3], [-3, 0, 3], [-3, 0, -3]], "nearest_image_Å": 16.4}, "run_times": ["r²SCAN relaxation in VASP, with core levels and a triplet's single point, 2 runs (215 to 216 atoms): 1,412 to 2,572 s each on 16 vCPUs (AMD EPYC).", "r²SCAN relaxation of the perfect cell in VASP, with core levels (216 atoms): 505 s on 16 vCPUs (AMD EPYC).", "r²SCAN single point in VASP, and its Bader charges in critic2, 3 runs (215 to 216 atoms): 823 to 1,510 s each on 16 vCPUs (AMD EPYC).", "r²SCAN single points without a core hole and with each, in VASP, from a semilocal warm-up, 5 runs (215 to 216 atoms): 912 to 1,664 s each on 16 vCPUs (AMD EPYC, Intel Xeon).", "HSE06 single point without a core hole, in VASP, from a semilocal warm-up, 5 runs (215 to 216 atoms): 1,713 to 2,364 s each on 16 vCPUs (AMD EPYC, Intel Xeon).", "HSE06 single point with a core hole, in VASP, from a semilocal warm-up, 6 runs (215 to 216 atoms): 1,332 to 2,641 s each on 16 vCPUs (AMD EPYC, Intel Xeon).", "PBEsol single points without a core hole and with each, in VASP, from a semilocal warm-up, 5 runs (215 to 216 atoms): 366 to 871 s each on 16 vCPUs (AMD EPYC).", "PBEsol single point without a core hole, in VASP, from a semilocal warm-up (216 atoms): 176 s on 16 vCPUs (Intel Xeon)."]}